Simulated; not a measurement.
{"formula": "C8H15F3N4O4", "space_group": "P2_1", "property": "orbital make-up of the electronic states", "method": {"name": "r²SCAN+rVV10, with Löwdin's projections of the states", "program": "our DFT code", "known_error": "In our tests on 61 crystals, our DFT code and VASP agreed within 0.05 eV on a centre and 1 point on a share nine times in ten, but another choice of orbitals often changes a share by 10 to 60% of itself, and typically moves a centre by 0.1 eV, or by 0.3 for an early metal's d and 0.7 for a metal's p."}, "notes": ["Our DFT code projects the states on free atoms' orbitals, made orthogonal by Löwdin's method, and our own script averages over energy, so counts and shares are approximate.", "A shell's centre is the mean energy of the middle 80% of its filled states, over all its element's atoms, and its marks are the means around their 10% and 90% points. Its count includes its share of the bonds, so a formally empty shell has one too.", "What a shell has below the lowest energy that is counted, as in the 2s bands of N, O and F, is left out, so its count can be short.", "Energies are from the valence-band top, and states are counted down to −12 eV. A shell may have gaps between its marks, so its centre is a mean and needn't be a level. Weight in a distant band can pull a mark far out, and the centre too.", "The shares of the highest filled and the lowest empty state are means over any states that are degenerate with them. Those within 0.3 eV can differ, since a flatter band nearby can outweigh that state.", "The rest of the states lies in shells that aren't named, such as most elements' outer s, or in no orbital, as between the atoms.", "The remaining notes are on the crystal's structure and ground state.", "In a crystal of molecules, the gap in r²SCAN+rVV10 was typically 35 to 45% narrower than by G₀W₀ in our tests."], "values": {"filled_shells": {"C 2p": {"electrons_per_atom": 2.3, "centre_eV": -5.14, "lower_mark_eV": -9.3, "upper_mark_eV": -2.1}, "H 1s": {"electrons_per_atom": 0.6, "centre_eV": -5.78, "lower_mark_eV": -9.7, "upper_mark_eV": -2.3}, "O 2p": {"electrons_per_atom": 4.7, "centre_eV": -2.52, "lower_mark_eV": -6.5, "upper_mark_eV": -0.3}, "N 2p": {"electrons_per_atom": 4.0, "centre_eV": -5.36, "lower_mark_eV": -9.4, "upper_mark_eV": -0.3}, "F 2p": {"electrons_per_atom": 5.1, "centre_eV": -5.47, "lower_mark_eV": -9.0, "upper_mark_eV": -3.8}}, "shares_within_0.3_eV_of_the_valence_band_top_percent": {"O 2p": 44, "N 2p": 41, "C 2p": 10, "H 1s": 2, "the rest": 2}, "shares_within_0.3_eV_of_the_conduction_band_bottom_percent": {"C 2p": 49, "O 2p": 32, "F 2p": 5, "N 2p": 3, "H 1s": 1, "the rest": 9}, "shares_of_the_highest_filled_state_percent": {"O 2p": 40, "N 2p": 40, "C 2p": 14, "H 1s": 3, "the rest": 3}, "shares_of_the_lowest_empty_state_percent": {"C 2p": 48, "O 2p": 31, "N 2p": 5, "F 2p": 5, "H 1s": 2, "the rest": 10}}, "structure": {"cell": {"a": 10.472, "b": 5.642, "c": 10.346, "beta": 105.54}, "sites": [["C", "2a", 0.0006, 0.0005, 0.2526], ["C", "2a", 0.0797, 0.8998, 0.161], ["C", "2a", 0.1633, 0.2003, 0.7236], ["C", "2a", 0.214, 0.0224, 0.1905], ["C", "2a", 0.2846, 0, 0.0801], ["C", "2a", 0.3034, 0.6327, 0.565], ["C", "2a", 0.3369, 0.7526, 0.0634], ["C", "2a", 0.3588, 0.4418, 0.4862], ["H", "2a", -0.0108, 0.1918, 0.2373], ["H", "2a", 0.0231, 0.6175, 0.3968], ["H", "2a", 0.0236, 0.9305, 0.0566], ["H", "2a", 0.0535, 0.974, 0.3578], ["H", "2a", 0.1086, 0.9335, 0.5907], ["H", "2a", 0.0919, 0.7082, 0.1744], ["H", "2a", 0.1982, 0.4691, 0.8571], ["H", "2a", 0.1992, 0.2125, 0.2029], ["H", "2a", 0.216, 0.049, 0.9842], ["H", "2a", 0.2785, 0.9592, 0.2856], ["H", "2a", 0.3142, -0.0328, 0.7271], ["H", "2a", 0.3631, 0.2326, 0.809], ["H", "2a", 0.3552, 0.3436, 0.0915], ["H", "2a", 0.4526, 0.1525, 0.0391], ["H", "2a", 0.4596, 0.1565, 0.2004], ["O", "2a", 0.1895, 0.704, 0.5076], ["O", "2a", 0.252, 0.59, 0.0306], ["O", "2a", 0.3757, 0.6908, 0.6768], ["O", "2a", 0.4595, 0.7277, 0.0829], ["N", "2a", 0.0739, 0.0706, 0.6364], ["N", "2a", 0.132, 0.403, 0.7739], ["N", "2a", 0.2878, 0.122, 0.7649], ["N", "2a", 0.3953, 0.1733, 0.1058], ["F", "2a", 0.2896, 0.2384, 0.4804], ["F", "2a", 0.3476, 0.5087, 0.3586], ["F", "2a", 0.4864, 0.3918, 0.5429]], "relaxed_in": "r²SCAN+rVV10", "starting_structure": "a measured one from the Crystallography Open Database"}, "ground_state": {"method": "r²SCAN+rVV10", "program": "our DFT code", "energy_above_hull_meV_per_atom": 174, "magnetic_order": "none"}, "notes_on_the_results": {"notes": ["The remaining notes are on the crystal's structure and ground state.", "Its volume ends 6% smaller than in the measured structure from which it began. The calculation leaves out thermal and zero-point expansion."]}, "run_times": {"this_property": ["Our DFT code, r²SCAN+rVV10 single point with density of states (68 atoms, 45 k-points, 360-point k-mesh for the density of states): 5.7 min on 16 vCPUs (Intel Xeon)."]}}